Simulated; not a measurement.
{"formula": "Zr2Rh4Pt2B", "space_group": "I4/mmm", "property": "relaxed structure and formation energy", "method": {"name": "r²SCAN", "program": "our DFT code", "known_error": "On alloys and other crystals with few anions or none in our tests, it missed measured formation enthalpies by 0.05 eV per atom and volumes by 1.5% on average. Its competing phases and elements may have used any of our builds. Put on one zero, their energies agreed within 0.13 meV per atom in nine of ten, but about one magnetic run in fifty ended in another state."}, "notes": ["A learned potential took the relaxation's first steps, and DFT finished it. No distortion of lower symmetry was looked for, except any that an order of spins or orbitals brings, so the crystal may be unstable against one.", "The values with spin–orbit coupling rest on a further run, with no atom moved. All the others leave it out. In our tests on six compounds, our DFT code and VASP differed by 0.01 eV per atom on average in the coupling's effect on the formation energy.", "The hull is built from a list of measured and predicted phases of these elements, in the same method. Most of those were relaxed by a learned potential and then loosely by DFT, which in a few left the potential's cell as it was.", "In our tests the cohesive energies of 22 transition metals missed by 0.4 eV per atom on average, and a compound carries its elements' errors in proportion.", "The states at the Fermi level are averaged over about 0.1 eV.", "Our list of phases has no other structure of this formula, so none was compared."], "structure": {"cell": {"a": 5.749, "c": 7.987}, "sites": [["Zr", "4d", 0, 0.5, 0.25], ["Rh", "8h", 0.2549, 0.2549, 0], ["Pt", "4e", 0, 0, 0.26], ["B", "2a", 0, 0, 0]], "relaxed_in": "r²SCAN", "before_relaxation": {"source": "a calculated one from the Alexandria database", "space_group": "I4/mmm", "cell": {"a": 5.8, "c": 8.053}, "sites": [["Zr", "4d", 0, 0.5, 0.25], ["Rh", "8h", 0.255, 0.255, 0], ["Pt", "4e", 0, 0, 0.26], ["B", "2a", 0, 0, 0]]}}, "values": {"formation_energy_eV_per_atom": -0.959, "energy_above_hull_meV_per_atom": 0, "cohesive_energy_eV_per_atom": 6.59, "band_gap_eV": 0.0, "states_at_fermi_level_per_eV_per_atom": 0.55, "unenhanced_sommerfeld_coefficient_mJ_per_K2_per_mol_of_atoms": 1.3, "density_g_per_cm3": 12.52, "volume_Å3_per_atom": 14.66, "magnetic_order": "none", "formation_energy_with_spin_orbit_eV_per_atom": -0.948, "band_gap_with_spin_orbit_eV": 0.0, "states_at_fermi_level_with_spin_orbit_per_eV_per_atom": 0.55, "dimensions_of_bonding": 3, "is_polar": false, "nearest_neighbours_Å": {"Rh–B": 2.07, "Pt–B": 2.08, "Zr–Rh": 2.85}, "neighbours": {"Zr": "8 Rh at 2.85 Å and 4 Pt at 2.88 Å [cuboctahedron]", "Rh": "1 B at 2.07 Å, 4 Pt (2 at 2.77 and 2 at 2.93 Å), 4 Rh (2 at 2.82 and 2 at 2.93 Å) and 4 Zr at 2.85 Å", "Pt": "1 B at 2.08 Å, 8 Rh (4 at 2.77 and 4 at 2.93 Å) and 4 Zr at 2.88 Å", "B": "4 Rh at 2.07 Å and 2 Pt at 2.08 Å [BRh₄Pt₂ octahedron]"}, "shortest_distances_of_other_pairs_Å": {"Pt–Pt": 3.83, "Zr–Zr": 3.99}, "lowest_mixture_of_other_formulas": [{"formula": "Zr2Rh6B", "space_group": "Fm-3m", "share_of_atoms": 0.63, "formation_energy_eV_per_atom": -0.882, "structure_is_by_analogy": true}, {"formula": "ZrPt3", "space_group": "P6_3/mmc", "share_of_atoms": 0.296, "formation_energy_eV_per_atom": -1.119, "structure_is_from": "the Materials Project"}, {"formula": "RhB", "space_group": "P6_3/mmc", "share_of_atoms": 0.049, "formation_energy_eV_per_atom": -0.435, "structure_is_from": "the Materials Project"}, {"formula": "ZrB2", "space_group": "P6/mmm", "share_of_atoms": 0.025, "formation_energy_eV_per_atom": -1.063, "structure_is_from": "the Materials Project"}], "energy_above_that_mixture_meV_per_atom": -24}, "notes_on_the_results": {"notes": ["The formation energy is relative to ω-Zr (lower in r²SCAN than its usual form), fcc Rh, fcc Pt and α-rhombohedral B.", "The relaxed crystal is itself among the listed phases, one from Alexandria.", "No lower state came from starting with parallel or opposed spins."]}, "run_times": {"relaxation_and_ground_state": ["The learned potential PET-MAD, first guess at the structure, which DFT may not use (9 atoms): 15 s on 4 vCPUs (AMD EPYC).", "Our DFT code, r²SCAN single point, 10 runs: from 6 s (9 atoms, 6×6×6 k-mesh, light settings) to 32 s (18 atoms, 108 k-points, spin-polarised, light settings) on 4 vCPUs, summing to 2.6 min.", "Our DFT code, r²SCAN single point (18 atoms, 108 k-points, spin-polarised, light settings): 27 s on 16 vCPUs (AMD EPYC).", "Our DFT code, r²SCAN relaxation (9 atoms, 7×7×7 k-mesh, 4 steps): 14 s on 4 vCPUs (AMD EPYC).", "Our DFT code, r²SCAN single point with band energies (9 atoms, 7×7×7 k-mesh, bands at 150 k-points): 22 s on 4 vCPUs (AMD EPYC).", "Our DFT code, r²SCAN single point with density of states (9 atoms, 5×5×5 k-mesh, 10×10×10 k-mesh for the density of states): 13 s on 4 vCPUs (AMD EPYC).", "Our DFT code, r²SCAN+SOC single point with density of states (9 atoms, 5×5×5 k-mesh, 10×10×10 k-mesh for the density of states): 19 s on 16 vCPUs (AMD EPYC).", "Together these used 27 vCPU-minutes."]}}